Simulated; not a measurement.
{"series": "Loss of I from ReIₙ as a radical, in the gas", "what_changes": "the number of ligands, n", "about": "These values are gathered from the members' own records, and the series may have further members that aren't given here. A pair of members is compared in the methods that have both. The methods disagree on it if two put it in opposite orders, each by more than any stated margin, and it's otherwise too close to tell if one is within that margin. Signs are counted likewise. A percentage is null where the mean size is within the margin. Agreement between methods doesn't show that they're right.", "quantities": [{"quantity": "the reaction's enthalpy at 298 K, in kJ/mol", "methods_and_checks": ["Single points, in Gaussian bases, on PBE0-D3(BJ) structures, with shared vibrational and spin–orbit terms. CCSD(T) is in a triple-zeta basis, with MP2's correction to quadruple zeta. A member may never have been made. The check that follows covers only the members that are marked as within it. On 30 measured transition metals' bond enthalpies (nearly all to F, Cl or methyl, and none of them to Zr or Hf), ωB97M-V is off by a mean of 18 kJ/mol (4.8%), and passes the marks that were set beforehand."], "members": [{"member": "ReI6", "note": "It's within the check. Without the double hybrid the functionals' values of the reaction energy still span 50 kJ/mol, and no CCSD(T) decides between them. In ωB97M-V, ReI6 is a mixture of spins (⟨S²⟩ is 1.83, against 0.75 for a pure doublet), and its energy isn't corrected for that. Its own record has more doubts. ", "ωB97M-V": -4.5, "PBE0-D3(BJ)": 35.5, "r²SCAN-D4": 45.8, "ωB97M(2)": 10.2}, {"member": "ReI5", "note": "It's within the check. ωB97M-V's reaction energy is 29 kJ/mol below CCSD(T)'s 160 (both electronic), so the main value is unsure. In ωB97M-V the doublet of ReI4 is only 18 kJ/mol higher, which is too little to be sure of its spin.", "ωB97M-V": 104.4, "PBE0-D3(BJ)": 138.2, "r²SCAN-D4": 140.8, "ωB97M(2)": 146.6, "CCSD(T)": 133.1}, {"member": "ReI4", "note": "It's within the check. In ωB97M-V the doublet of ReI4 is only 18 kJ/mol higher, which is too little to be sure of its spin.", "ωB97M-V": 177.4, "PBE0-D3(BJ)": 206.7, "r²SCAN-D4": 217.1, "ωB97M(2)": 218.8, "CCSD(T)": 200.8}, {"member": "ReI3", "note": "It's within the check.", "ωB97M-V": 186.4, "PBE0-D3(BJ)": 207.4, "r²SCAN-D4": 217.4, "ωB97M(2)": 210.2, "CCSD(T)": 198.3}, {"member": "ReI2", "note": "It's within the check. In ωB97M-V the quintet of ReI is only 2 kJ/mol higher, which is too little to be sure of its spin.", "ωB97M-V": 316.9, "PBE0-D3(BJ)": 329.1, "r²SCAN-D4": 327.3, "ωB97M(2)": 327.1, "CCSD(T)": 319.8}, {"member": "ReI", "note": "It's within the check. In ωB97M-V the quintet of ReI is only 2 kJ/mol higher, which is too little to be sure of its spin.", "ωB97M-V": 164.4, "PBE0-D3(BJ)": 223.1, "r²SCAN-D4": 243.2, "ωB97M(2)": 202.8, "CCSD(T)": 186.4}], "agreement": {"margin": 4.0, "all methods": {"on_each_member's_sign": {"agree": 5, "disagree": 1}, "on_each_pair's_order": {"agree": 12, "disagree": 3}}, "PBE0-D3(BJ) against ωB97M-V": {"on_each_member's_sign": {"agree": 5, "disagree": 1}, "on_each_pair's_order": {"agree": 12, "disagree": 2, "too_close_to_tell": 1}, "mean_difference": 32.5, "mean_absolute_difference_as_percent_of_the_mean_size": 20.4, "mean_absolute_difference_in_changes_between_members_as_percent_of_their_mean_size": 15.8}, "r²SCAN-D4 against ωB97M-V": {"on_each_member's_sign": {"agree": 5, "disagree": 1}, "on_each_pair's_order": {"agree": 12, "disagree": 2, "too_close_to_tell": 1}, "mean_difference": 41.1, "mean_absolute_difference_as_percent_of_the_mean_size": 25.8, "mean_absolute_difference_in_changes_between_members_as_percent_of_their_mean_size": 21.6}, "ωB97M(2) against ωB97M-V": {"on_each_member's_sign": {"agree": 5, "disagree": 1}, "on_each_pair's_order": {"agree": 14, "disagree": 1}, "mean_difference": 28.5, "mean_absolute_difference_as_percent_of_the_mean_size": 17.9, "mean_absolute_difference_in_changes_between_members_as_percent_of_their_mean_size": 13.6}, "CCSD(T) against ωB97M-V": {"on_each_member's_sign": {"agree": 5, "disagree": 0}, "on_each_pair's_order": {"agree": 9, "disagree": 0, "too_close_to_tell": 1}, "mean_difference": 17.8, "mean_absolute_difference_as_percent_of_the_mean_size": 9.4, "mean_absolute_difference_in_changes_between_members_as_percent_of_their_mean_size": 14.1}}}, {"quantity": "the length of the bond that breaks, in Å", "methods_and_checks": ["Relaxed in PBE0-D3(BJ), in the DFT code. On 33 measured gas-phase bond lengths, PBE0-D3(BJ) is off by a mean of 0.009 Å (0.5%), and passes the marks that were set beforehand."], "members": [{"member": "ReI6", "PBE0-D3(BJ)": 2.893}, {"member": "ReI5", "PBE0-D3(BJ)": 2.653}, {"member": "ReI4", "PBE0-D3(BJ)": 2.559}, {"member": "ReI3", "PBE0-D3(BJ)": 2.571}, {"member": "ReI2", "PBE0-D3(BJ)": 2.604}, {"member": "ReI", "PBE0-D3(BJ)": 2.688}]}]}